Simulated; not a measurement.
{"fragment": "Ti(CH3CH(CH3)O)3", "formula": "TiC9H21O3", "face": "γ-TiAl(110)", "about": "Part of a network of reactions for the thermal atomic layer deposition of TiAl on itself. The slab was cut from the crystal at rev-vdW-DF2's lattice (a = 2.808, c = 4.064 Å), and is 8.4 Å thick, with its lowest 57% of atoms held and Al outermost. Its indices are those of the usual four-atom cell, whose a is √2 times that one. In rev-vdW-DF2 it had the lowest surface energy, by only 1 to 3%, of 8 endings of 5 low-index faces that aren't polar, each in its smallest cell, at chemical potentials midway between those of the film's equilibria with its two neighbouring solids. In rev-vdW-DF2's tests of this slab with Cl, CO and an adatom, a finer k-mesh than the energies' moved an energy of adsorption by up to 0.02 eV (1.3%), a wider cell (where the site was the same) by 0.02 eV (1.4%), and more held layers by 0.09 eV (6.0%), where the percentages are of those energies' mean size. The film is taken to be this form of the crystal, though it may grow in another, or be amorphous. The clean slab has no moment in rev-vdW-DF2, but r²SCAN+rVV10 has a magnetic state that is 5 meV an atom lower, which isn't used.", "method": "Plane-wave PAW DFT. rev-vdW-DF2 made the structures and vibrations, from starts that learned potentials proposed, and r²SCAN+rVV10, optB88-vdW and RPBE are single points on those structures. optB88-vdW is close kin to rev-vdW-DF2, so their agreement shows little, and RPBE has no dispersion, so it binds large fragments too weakly. A star marks what is adsorbed. Each fragment is alone in its cell on a clean face, where a film that grows is crowded and rough. Energies are electronic, with no zero-point energy unless they say so. The slab is Al64Ti48, with its lowest 64 atoms held, in a cell of 1.83 nm² by 27.5 Å, with a dipole correction. Its k-mesh is 2×2 shifted for structures and 2×2 shifted for energies, which are extrapolated from a Gaussian smearing of 0.2 eV. Each energy had a search for lower electronic states. rev-vdW-DF2's also tested for a magnet, and the other methods have spin only where it found one. Free molecules and solids were relaxed in rev-vdW-DF2 too, in cells and meshes of their own, and each method has one cutoff for them and the slab. Atoms count as bonded within 1.22 times the sum of their covalent radii plus 0.1 Å, and hollows of different stacking aren't told apart. Wavenumbers are with the slab held still, so by the reduced mass the stretch of a bond to one of its atoms is too low, by up to about half where that atom is much the lighter.", "search": "The learned potential PET-MAD relaxed 112 starts, which were made by docking it at random sites. It then tried 96 changes to the lowest. Another learned potential relaxed 144 more starts. DFT relaxed 4 of the proposed structures.", "known_errors": ["Against 9 binding energies of H, O and small molecules on Ru, Rh and Ir, derived from measurements, the mean absolute error was 0.33 eV (29% of the mean size) in rev-vdW-DF2, 0.49 (43%) in r²SCAN+rVV10, 0.33 (29%) in optB88-vdW and 0.29 (25%) in RPBE. In rev-vdW-DF2, all of them were too strong. RPBE's error is mostly that of NH₃ and two alkanes, which it binds too weakly or not at all. In rev-vdW-DF2, 7 differences between them of over 0.2 eV (0.61 on average) were 25% off, and 100% had the right sign. So rev-vdW-DF2 missed our pass mark (0.2 eV and 25%, with differences under 50% off and 85% right in sign). Trends between faces are barely tested. No measured case had a halogen, a precursor or a large ligand, or was on Mo or a compound.", "In all 26 whole reactions that were checked against tabulated enthalpies (of metal halides, carbonyls and RuO₄), all four methods put the way from the gaseous precursor to the film too far uphill, by a mean 1.6 to 1.9 eV a molecule (47% to 57% of the mean size). Their spread doesn't show this error, and how it's shared among the steps is unknown.", "A random 75 early fragments were searched again, about three times as hard and from another seed. In rev-vdW-DF2 that found a state over 0.1 eV lower (3% of a mean formation energy) in 6 of them, by at most 0.8 eV. The larger ones among them had had about 50 to 65 starts on PET-MAD, where later ones have 112."], "formation_energy_eV": {"reaction": "Ti(solid) + 9 CH4(g) + 3 H2O(g) → Ti(CH3CH(CH3)O)3* + 10.5 H2(g)", "rev-vdW-DF2": 0.53, "r²SCAN+rVV10": 0.93, "optB88-vdW": 0.05, "RPBE": 3.98, "range": "3.93 eV, 286% of their mean size (0.88 eV without RPBE)", "signs": "agree"}, "in_rev-vdW-DF2": {"bonded": "Ti to 4 Al and 1 Ti; O to 1 Al (×2)", "bonds_to_the_slab_Å": {"Ti1–Ti(s)": [2.8], "Ti1–Al(s)": [2.86, 2.86, 3.06, 3.06], "O12–Al(s)": [1.9], "O34–Al(s)": [1.9]}, "own_bonds_Å": {"C2–C6": 1.52, "C6–C8": 1.52, "Ti1–O12": 1.95, "C6–O12": 1.46, "C13–C17": 1.52, "C17–C19": 1.52, "Ti1–O23": 1.8, "C17–O23": 1.43, "C24–C28": 1.52, "C28–C30": 1.52, "Ti1–O34": 1.95, "C28–O34": 1.46}, "bader_charge_e": -0.67, "bader_charges_e": {"Ti1": 1.5, "C2": 0.02, "C6": 0.47, "C8": 0.02, "O12": -1.31, "C13": 0.02, "C17": 0.5, "C19": 0.02, "O23": -1.11, "C24": 0.02, "C28": 0.47, "C30": 0.02, "O34": -1.31}, "work_function_eV": {"clean": 4.27, "with_it": 3.42}, "d_band_centre_of_the_bonded_atoms_when_clean_eV": 1.13, "largest_move_of_a_slab_atom_Å": 0.19, "poses_and_their_eV_above_it_on_the_structures_mesh": [["Ti to 4 Al and 1 Ti; O to 1 Al (×2)", 0.0], ["Ti to 4 Al and 1 Ti; O to 1 Al (×3)", 0.12], ["Ti to 4 Al and 1 Ti; O to 1 Al (×3)", 0.14]], "structure_Å": "Ti1 0.00 0.00 1.56; C2 0.78 -3.53 3.55; H3 0.69 -3.93 4.57; H4 0.69 -4.37 2.84; H5 1.78 -3.09 3.44; C6 -0.30 -2.50 3.28; H7 -0.21 -1.67 4.01; C8 -1.70 -3.08 3.35; H9 -2.46 -2.31 3.14; H10 -1.89 -3.49 4.36; H11 -1.82 -3.89 2.61; O12 -0.08 -1.91 1.97; C13 -3.22 0.79 3.87; H14 -2.73 0.40 4.78; H15 -3.58 -0.05 3.27; H16 -4.09 1.39 4.18; C17 -2.25 1.65 3.07; H18 -2.75 2.00 2.15; C19 -1.72 2.85 3.84; H20 -2.56 3.50 4.14; H21 -1.19 2.53 4.75; H22 -1.03 3.44 3.21; O23 -1.14 0.84 2.66; C24 3.58 0.24 3.55; H25 4.37 0.56 2.86; H26 3.92 0.42 4.58; H27 3.42 -0.84 3.42; C28 2.29 1.01 3.29; H29 1.52 0.69 4.00; C30 2.47 2.52 3.38; H31 2.80 2.79 4.39; H32 1.53 3.04 3.16; H33 3.23 2.86 2.66; O34 1.79 0.66 1.97; Ti(s) -0.10 0.08 -1.23; Al(s) -2.47 -0.78 -0.06; Al(s) -0.02 2.59 -0.05; Al(s) -0.20 -2.48 0.16; Al(s) 2.29 0.97 0.16"}, "run_times": ["a search for a fragment's poses with the learned potential PET-MAD (146 atoms): 1,660 s on 16 vCPUs (AMD EPYC).", "relaxations with a learned potential, and not DFT (146 atoms): 30 s on one shared H100.", "rev-vdW-DF2 relaxation of a slab, 5 runs (112 to 146 atoms): 58 to 828 s each on 16 vCPUs (AMD EPYC, Intel Xeon).", "rev-vdW-DF2 single point on a slab, with a search for lower electronic states, 3 runs (112 to 146 atoms): 32 to 1,467 s each on 16 vCPUs (AMD EPYC, Intel Xeon).", "r²SCAN+rVV10 single point on a slab, with a search for lower electronic states, 2 runs (112 to 146 atoms): 96 to 138 s each on 16 vCPUs (AMD EPYC).", "optB88-vdW single point on a slab, with a search for lower electronic states, 2 runs (112 to 146 atoms): 53 to 166 s each on 16 vCPUs (AMD EPYC, Intel Xeon).", "RPBE single point on a slab, with a search for lower electronic states, 2 runs (112 to 146 atoms): 35 to 39 s each on 16 vCPUs (AMD EPYC).", "rev-vdW-DF2 force constants of an adsorbate by finite differences in the DFT code, 6 runs (146 atoms): 829 to 1,391 s each on 16 vCPUs (AMD EPYC, Intel Xeon)."]}